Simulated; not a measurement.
{"formula": "CsCmO3", "space_group": "Pm-3m", "property": "magnetic ground state among collinear orders", "method": {"name": "r²SCAN", "program": "dft", "known_error": "On compounds of Ce, Yb and the actinides in our tests, it told rightly whether a magnet has a net moment or is an antiferromagnet in 29 of 41, and gave moments to 30 of 43 that have no magnetic order."}, "notes": ["The moments are spins alone, and a site's is that within a sphere whose radius is about 0.4 of its atom's shortest bond.", "The values with spin–orbit coupling rest on a further run, with no atom moved and the spins started along c. All the others leave it out.", "The polarisation is averaged over about 0.1 eV.", "Nearly all the compounds of Cm from which the hull is built are copies of like elements' compounds, so a missing competing phase is likelier than usual.", "A partly filled 5f shell has several states in r²SCAN, and a calculation can end in one that is up to 0.1 eV per atom above the lowest, with another gap and another ranking of the magnetic orders.", "The moments on curium are the spins alone, without the orbital moment, which opposes the spin and is usually as large or larger. The real moments on curium, and their order, may be quite different, or they may vanish.", "The fillings of the 5f orbitals in these states weren't compared, so some of the difference between them may not be a coupling of the spins.", "r²SCAN can give a metal moments that are too large, or that the real one lacks, and can choose the wrong order."], "caution": "Some of these results are doubtful; see the notes after them.", "values": {"magnetic_order": "ferromagnetic", "kind_of_order_is_decided_in_this_method": true, "net_moment_μB_per_formula_unit": 5.0, "magnetisation_T": 0.69, "site_moments_μB": {"Cm": 5.38, "O": -0.3}, "spin_polarisation_at_fermi_level_percent": 100, "whole_band_gap_of_the_insulating_spin_eV": 3.49, "with_spin_orbit": {"sizes_of_spin_moments_μB": {"Cm": 5.1, "O": 0.26}, "net_spin_moment_μB_per_formula_unit": 4.84}, "without_it_on_the_same_k_points": {"sizes_of_spin_moments_μB": {"Cm": 5.38, "O": 0.31}, "net_spin_moment_μB_per_formula_unit": 5.0}, "list_of_orders": [{"order": "parallel spins", "energy_meV_per_magnetic_atom": 0}, {"order": "spins opposed in 1/6 of the Cm–Cm pairs at 4.39 Å", "energy_meV_per_magnetic_atom": 35}, {"order": "spins opposed in 1/3 of the Cm–Cm pairs at 4.39 Å", "energy_meV_per_magnetic_atom": 97}, {"order": "spins opposed in 2/3 of the Cm–Cm pairs at 4.39 Å", "energy_meV_per_magnetic_atom": 261}, {"order": "spins opposed in all of the Cm–Cm pairs at 4.39 Å", "energy_meV_per_magnetic_atom": 468}]}, "structure": {"cell": {"a": 4.388}, "sites": [["Cs", "1a", 0, 0, 0], ["Cm", "1b", 0.5, 0.5, 0.5], ["O", "3c", 0, 0.5, 0.5]], "relaxed_in": "r²SCAN", "starting_structure": "a guess, made by putting other elements into a known structure and scaling its cell"}, "ground_state": {"method": "r²SCAN", "program": "dft", "energy_above_hull_meV_per_atom": 101}, "notes_on_the_results": {"notes": ["By their coarse meshes of k-points, the list's energies can be several meV off.", "Another structure of this formula, one built by analogy with a form of CsPuO₃, in space group P4/mbm, lies 5 meV per atom below the crystal.", "The pairs that O bridges at over 140° are Cm–O–Cm at 4.39 Å (180°).", "This is the lowest state found from 13 collinear starts. The list's distances and energies, per Cm, are from rougher runs with fewer k-points, on the structure relaxed from parallel spins. With the two compared states relaxed and with the full k-points, the best other state of short period (spins opposed in 1/3 of the pairs at 4.39 Å) lies 96 meV per Cm higher. An order that turns over less often, as with two layers up and two down, or unevenly, as with one spin in four, lies closer to parallel spins, at +38 meV per Cm with the full k-points, but isn't counted as the best other state.", "It is a half-metal, with its gap in the minority spin. r²SCAN puts the filled 5f levels of curium too high and the empty ones too low, which can close a gap, and then makes its magnetic order and spin polarisation unreliable. Such salts are usually insulators, so the real crystal may well have a gap."]}}